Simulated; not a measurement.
{"formula": "PdF3", "space_group": "P321", "property": "relaxed structure and formation energy", "method": {"name": "r²SCAN", "program": "dft", "known_error": "On oxides and halides in our tests, it missed measured formation enthalpies by 0.07 eV per atom and volumes by 1% on average. Its competing phases and elements may have used any of our builds. Put on one zero, their energies agreed within 0.13 meV per atom in nine of ten, but about one magnetic run in fifty ended in another state."}, "notes": ["A learned potential took the relaxation's first steps, and DFT finished it. No distortion of lower symmetry was looked for, except any that an order of spins or orbitals brings, so the crystal may be unstable against one.", "The hull is built from a list of measured and predicted phases of these elements, in the same method. Most of those were relaxed by a learned potential and then loosely by DFT, which in a few left the potential's cell as it was.", "In our tests the cohesive energies of 22 transition metals missed by 0.4 eV per atom on average, and a compound carries its elements' errors in proportion.", "The states at the Fermi level are averaged over about 0.1 eV.", "A label such as Pd1 counts that element's sites, in the structure's order.", "The formation energy is relative to fcc Pd (ferromagnetic in r²SCAN, unlike the real metal; the moments lower that metal by about 10 meV per Pd atom) and F₂ molecules.", "A real form can lie above another if it is made at high pressure or temperature. DFT can also misrank two forms, as r²SCAN puts rutile above anatase, and hcp Co above bcc.", "Without a U, r²SCAN can turn an insulating oxide or halide with moments into a metal.", "r²SCAN can give a metal moments that are too large, or that the real one lacks, and can choose the wrong order."], "caution": "Some of these results are doubtful; see the notes after them.", "structure": {"cell": {"a": 5.213, "c": 7.256}, "sites": [["Pd", "1a", 0, 0, 0], ["Pd", "2d", "1/3", "2/3", 0.3424], ["F", "3f", 0.6252, 0, 0.5], ["F", "6g", 0.0641, 0.3406, 0.1847]], "relaxed_in": "r²SCAN", "before_relaxation": {"source": "a calculated one from the Materials Project", "space_group": "P321", "cell": {"a": 5.203, "c": 7.253}, "sites": [["Pd", "1a", 0, 0, 0], ["Pd", "2d", "1/3", "2/3", 0.3422], ["F", "3f", 0.6271, 0, 0.5], ["F", "6g", 0.0627, 0.3397, 0.184]]}}, "values": {"formation_energy_eV_per_atom": -1.414, "energy_above_hull_meV_per_atom": 69, "cohesive_energy_eV_per_atom": 3.1, "band_gap_eV": 0.0, "states_at_fermi_level_per_eV_per_atom": 0.23, "unenhanced_sommerfeld_coefficient_mJ_per_K2_per_mol_of_atoms": 0.55, "density_g_per_cm3": 4.77, "volume_Å3_per_atom": 14.23, "magnetic_order": "ferrimagnetic", "kind_of_order_is_decided_in_this_method": true, "net_moment_μB_per_formula_unit": 0.33, "dimensions_of_bonding": 3, "is_polar": false, "nearest_neighbours_Å": {"Pd–F": 1.95}, "neighbours": {"Pd1": "6 F at 2.11 Å [distorted PdF₆ trigonal prism]", "Pd2": "6 F (3 at 1.95 and 3 at 2.00 Å) [PdF₆ octahedron]", "F1": "2 Pd at 2.00 Å (142° apart)", "F2": "2 Pd at 1.95 and 2.11 Å (148° apart)"}, "shortest_distances_of_other_pairs_Å": {"Pd–Pd": 3.78}, "lowest_mixture_of_other_formulas": [{"formula": "Pd2F5", "space_group": "C2/c", "share_of_atoms": 0.583, "formation_energy_eV_per_atom": -1.4, "structure_is_from": "Alexandria"}, {"formula": "PdF4", "space_group": "I4_1md", "share_of_atoms": 0.417, "formation_energy_eV_per_atom": -1.362, "structure_is_from": "the Materials Project"}], "energy_above_that_mixture_meV_per_atom": -30}, "measured": ["Measured on Pd2F6 (R-3): formation enthalpy -967.4 kJ/mol (298.15 K, fluorine bomb calorimetry).", "Measured on PdF3 (R-3): formation enthalpy -482 kJ/mol.", "Measured on PdF3 (R-3): formation enthalpy -1.25 eV/atom.", "Measured on Pd2F6 (LiSbF6 type, R-3): saturation moment per atom 0.225 μB (4.2 K, magnetization vs 1/H).", "Measured: volume 13.03 Å³/atom (diffraction)."], "notes_on_the_results": {"notes": ["Through its 6 F, each Pd shares corners with 6 Pd (Pd–F–Pd 142 to 148°).", "The crystal lies 69 meV per atom above another structure of this formula, one from our own calculations in space group R-3. That structure has a formation energy of −1.483 eV per atom and 12.8 Å³ per atom, and is listed with 8 atoms in its primitive cell. On its own mesh of k-points, that structure's gap is 1.1 eV in r²SCAN (a full calculation may find another magnetic order, and a gap that differs by about 1 eV).", "The relaxed crystal is itself among the listed phases, one from the Materials Project, and the Materials Project or the COD lists a sample in its space group.", "The Pd ions lie on a symmetry axis and, by a rough count from the net moment, may have their d level partly filled. Uniform strains that split it led to no clearly lower state, but no run started from a Jahn–Teller distortion that alternates from ion to ion. So r²SCAN could have missed a gap that needs such a distortion, or an order of the orbitals or charges.", "It has no gap, as the valence and conduction bands overlap, by at least 0.69 eV."]}, "run_times": {"relaxation_and_ground_state": ["r²SCAN single point, 6 runs (12 atoms): from 12 s (240 k-points, light settings) to 20 s (288 k-points, spin-polarised, light settings) on 4 vCPUs (AMD EPYC), summing to 97 s.", "r²SCAN single point, 18 runs (spin-polarised): from 9 s (12 atoms, 240 k-points, light settings) to 3.4 min (24 atoms, 432 k-points) on 16 vCPUs, summing to 9.3 min.", "r²SCAN relaxation, 3 runs (spin-polarised): from 19 s (12 atoms, 240 k-points, 8 steps) to 51 s (24 atoms, 144 k-points, 6 steps) on 16 vCPUs, summing to 2.0 min.", "r²SCAN relaxation (24 atoms, 144 k-points, spin-polarised, 7 steps): 2.6 min on 16 vCPUs (AMD EPYC).", "r²SCAN single point (24 atoms, 400 k-points, spin-polarised): 85 s on 16 vCPUs (AMD EPYC).", "r²SCAN single point with band energies, 5 runs (12 atoms, 864 k-points, spin-polarised): from 18 s (bands at 20 k-points) to 43 s (bands at 560 k-points) on 16 vCPUs (AMD EPYC), summing to 2.2 min.", "Together these used 4.8 vCPU-hours."]}}